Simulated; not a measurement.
{"formula": "Mg2Ag5Ga5", "space_group": "C2/m", "property": "orbital make-up of the electronic states", "method": {"name": "r²SCAN, with Löwdin's projections of the states", "program": "our DFT code", "known_error": "In our tests on 61 crystals, our DFT code and VASP agreed within 0.05 eV on a centre and 1 point on a share nine times in ten, but another choice of orbitals often changes a share by 10 to 60% of itself, and typically moves a centre by 0.1 eV, or by 0.3 for an early metal's d and 0.7 for a metal's p."}, "notes": ["Our DFT code projects the states on free atoms' orbitals, made orthogonal by Löwdin's method, and our own script averages over energy, so counts and shares are approximate.", "A shell's centre is the mean energy of the middle 80% of its filled states, over all its element's atoms, and its marks are the means around their 10% and 90% points. Its count includes its share of the bonds, so a formally empty shell has one too.", "Energies are from the Fermi level, and states are counted down to −12 eV, or −17 for Ga 4s and Ga 4p. A shell may have gaps between its marks, so its centre is a mean and needn't be a level. Weight in a distant band can pull a mark far out, and the centre too.", "Densities of states are of both spins, and are converged to about 5%, except beside narrow peaks and in dips. Those at the Fermi level are averaged over about 0.1 eV, so beside a steep edge they take in its tail.", "The rest of the states lies in shells that aren't named, such as most elements' outer s, or in no orbital, as between the atoms. Most metals' empty p shells aren't projected on, so their neighbours' counts and shares take in part of that weight."], "values": {"filled_shells": {"Ag 4d": {"electrons_per_atom": 9.8, "centre_eV": -5.38, "lower_mark_eV": -6.4, "upper_mark_eV": -4.2}, "Ga 4s": {"electrons_per_atom": 1.4, "centre_eV": -6.12, "lower_mark_eV": -9.4, "upper_mark_eV": -1.2}, "Ga 4p": {"electrons_per_atom": 2.5, "centre_eV": -3.56, "lower_mark_eV": -7.6, "upper_mark_eV": -0.6}}, "states_at_the_fermi_level_per_eV_per_atom": 0.32, "mean_states_per_eV_per_atom_in_ranges_from_the_fermi_level": {"−1.5 to 0 eV": 0.31, "−0.3 to 0 eV": 0.32, "0 to 0.3 eV": 0.3, "0 to 1.5 eV": 0.3}, "shares_at_the_fermi_level_percent": {"Ga 4p": 54, "Ga 4s": 15, "Ag 4d": 8, "the rest": 22}, "states_at_the_fermi_level_per_eV_per_atom_of_its_element": {"Ag 4d": 0.062, "Ga 4s": 0.12, "Ga 4p": 0.41}}, "structure": {"cell": {"a": 12.198, "b": 4.112, "c": 9.18, "beta": 115.73}, "sites": [["Mg", "4i", 0.0808, 0, 0.7472], ["Ag", "2a", 0, 0, 0], ["Ag", "4i", 0.1659, 0, 0.5007], ["Ag", "4i", 0.2511, 0, 0.2419], ["Ga", "2d", 0, 0.5, 0.5], ["Ga", "4i", 0.3396, 0, 0.0036], ["Ga", "4i", 0.4076, 0, 0.745]], "relaxed_in": "r²SCAN", "starting_structure": "a calculated one from the Alexandria database"}, "ground_state": {"method": "r²SCAN", "program": "our DFT code", "energy_above_hull_meV_per_atom": 60, "magnetic_order": "none"}, "notes_on_the_results": {"notes": ["Within 1.5 eV of the Fermi level the density of states, per eV and atom and averaged over about 0.1 eV, is highest (0.33) at −0.55 eV. Within 1.5 eV of the Fermi level it is lowest (0.28) at the upper end of that range."]}, "run_times": {"this_property": ["Our DFT code, r²SCAN single point with density of states (12 atoms, 10×10×10 k-mesh, 18×18×18 k-mesh for the density of states): 2.2 min on 16 vCPUs (AMD EPYC)."]}}